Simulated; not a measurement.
{"formula": "RbCaBr3", "space_group": "Pnma", "property": "effective masses", "method": {"name": "r²SCAN+rVV10 without spin–orbit coupling or phonons, as the bare bands' conductivity masses, averaged over each edge's carriers at 300 K", "program": "The DFT code and BoltzTraP2 26.3.1", "known_error": "We have no test on bands as narrow as its holes', whose masses depend strongly on the functional, and whose real carriers often hop as small polarons, while in our tests the electrons' masses of 12 semiconductors were 8% off HSE06's."}, "notes": ["A carrier's mass is the harmonic mean over directions.", "The distance to the next band is the least at one k-point, among the states within 0.1 eV of the edge.", "Spin–orbit coupling splits a degenerate valence top, and can make the holes' density-of-states mass lighter.", "Coordinates of k are in the reciprocal axes of the conventional cell.", "The remaining notes are on the crystal's structure and ground state.", "The gap of a halide in r²SCAN+rVV10 is typically 25 to 35% too narrow, by our tests."], "structure": {"cell": {"a": 8.028, "b": 11.119, "c": 7.648}, "sites": [["Rb", "4c", 0.0708, 0.25, 0.477], ["Ca", "4a", 0, 0, 0], ["Br", "4c", 0.4865, 0.25, 0.5843], ["Br", "8d", 0.1984, 0.5424, 0.6938]], "relaxed_in": "r²SCAN+rVV10", "starting_structure": "a calculated one from the Materials Cloud three-dimensional crystals database, as copied in the data set Massive Atomic Diversity"}, "values": {"electron_mass_mₑ": 0.36, "electron_masses_by_direction_mₑ": {"along a": 0.34, "along b": 0.37, "along c": 0.37}, "electron_density_of_states_mass_mₑ": 0.35, "effective_density_of_conduction_states_at_300_K_per_cm3": 5.2e+18, "conduction_bottom_at": "Γ", "distance_to_the_next_conduction_band_eV": 0.23, "hole_mass_mₑ": 5.6, "hole_masses_by_direction_mₑ": {"along c": 5.0, "along b": 5.1, "along a": 7.5}, "hole_density_of_states_mass_mₑ": 12, "effective_density_of_valence_states_at_300_K_per_cm3": 9.9e+20, "valence_top_at": "zone-boundary point k = (0.5, 0, 0.5)", "distance_to_the_next_valence_band_eV": 0.0}, "ground_state": {"method": "r²SCAN+rVV10", "program": "dft", "energy_above_hull_meV_per_atom": 6, "magnetic_order": "none"}, "notes_on_the_results": {"notes": ["The valence band comes within 0.02 eV of its top at Γ too.", "Two bands meet at the valence top.", "The remaining notes are on the crystal's structure and ground state.", "The crystal lies 6 meV per atom above another structure of this formula, one built by analogy with a form of KCaBr₃, in space group Cmcm."]}, "run_times": {"this_property": ["r²SCAN+rVV10 single point with band energies, 6 runs (20 atoms, 18 k-points): from 8 s (bands at 25 k-points) to 46 s (bands at 320 k-points) on 16 vCPUs (AMD EPYC), summing to 2.6 min.", "r²SCAN+rVV10 single point with band energies (20 atoms, 18 k-points, bands at 1 k-point): 17 s on 4 vCPUs (AMD EPYC).", "BoltzTraP2, band interpolation and Boltzmann transport (20 atoms, 18 bands, 419 irreducible k-points): 11 s on 4 vCPUs (AMD EPYC).", "Together these used 43 vCPU-minutes."]}}